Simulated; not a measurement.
{"film": "NiSi2", "face": "NiSi₂(111)", "precursor": "NiCp2", "co_reactants": ["SiHCl3", "H2"], "abbreviations": {"CpH": "cyclopentadiene, C5H6", "Cp": "cyclopentadienyl, C5H5"}, "about": "A calculated cycle of thermal atomic layer deposition (ALD), in growth on one face of the film itself, so it says nothing of nucleation on another material. Its values are calculated, and use a measurement only where they say so. The precursor and the process may never have been tried, and volatility wasn't calculated. * marks an adsorbed species, (g) a gas and (s) a solid. Formulas show which atoms are joined, and no multiple bonds.", "caveat": "In rev-vdW-DF2's tests of this slab with Cl, CO and an adatom, a finer k-mesh than the energies' moved an energy of adsorption by up to 0.02 eV (2.5%), a wider cell (where the site was the same) by 0.009 eV (1.1%), and more held layers by 0.01 eV (1.2%), where the percentages are of those energies' mean size.", "series": ["Thermal ALD on NiSi₂(111) with SiHCl3 and then H2, in which the metal's precursor changes", "Thermal ALD on NiSi₂(111) from NiCp2, in which the co-reactant changes", "Thermal ALD from NiCp2 and SiHCl3 and then H2, in which the film or its face changes"], "conditions": "NiCp2 at 10 Pa for 2 s, then SiHCl3 at 100 Pa for 10 s, then H2 at 100 Pa for 10 s, each followed by 5 s in vacuum.", "method": {"slab": "The slab was cut from the crystal at rev-vdW-DF2's lattice (a = 5.437 Å), and is 10.9 Å thick, with its lowest 50% of atoms held and Si outermost. In rev-vdW-DF2 it had the lowest surface energy of 18 endings of 9 low-index faces that aren't polar, each in its smallest cell, at chemical potentials midway between those of the film's equilibria with its two neighbouring solids.", "dft": "Plane-wave PAW DFT in our DFT code. Each adsorbed fragment and each step was calculated alone on a slab about 11 to 14 Å wide. Learned potentials proposed poses and paths, and rev-vdW-DF2 gave the structures and the adsorbates' harmonic vibrations. r²SCAN+rVV10, optB88-vdW and RPBE are single points on those. optB88-vdW is close kin to rev-vdW-DF2, so their agreement shows little. RPBE has no dispersion, and can leave a molecule unbound on those structures, which acts as a false barrier to its landing, so its kinetics means little for bulky precursors.", "network": "The steps were listed by rule: the loss of each ligand, the scissions of small fragments, chosen transfers of H and of ligands, and the ways to volatile products. A step outside that list may be faster. A metal complex or silane that any of our cycles doses is taken only in the pose in which it lands, even where a step makes it on the face. Some have a form that is lower by 0.2 to about 2 eV, so such a step can be far too slow. A larger ligand breaks down only by the one or two routes that a rough search with the learned potential PET-MAD found easiest, and takes H in one order. That choice matters: for one Ru precursor, adding other cycles' carbon fragments cut the growth 7 to 600 times, and the precursor's own deposition thousands of times.", "rates": "Harmonic transition-state theory, on the adsorbates' own modes less a saddle's lowest, with those under 50 cm⁻¹ raised to that, and ideal gases with their full entropy. There's no tunnelling, and equivalent paths count once. Diffusion and a molecule's landing in its adsorbed state are assumed to have no barrier. An atom joins or leaves a solid, with no barrier, as a bare adatom. On a flat face a lone one usually lies well above the solid, so the last ligand may leave more easily at a real step or island. A metal atom can also do so with one of the face's O, as at a kink, and in a further run with one halogen. Either can give etching, which may or may not be real. Where DFT's layers of a compound film's own elements, or of Al or Zn, gather into islands, atoms also pass straight between those and the solids, which can speed etching as well as growth, though a step's values are a lone adatom's. Other atoms first have to leave theirs.", "simulation": "Our own mean-field rate equations, with 15 sites a nm² and nothing fitted to measurements, ran from the clean face for up to 100 cycles. Residues can go on building up for thousands, so even a growth that isn't marked as still changing may later fall, or stop. By-products never return, one with a metal, Si or B but no C or H leaves no faster than its vapour pressure in that functional allows (where it isn't also a reactant, and the calculated solids and 100 Pa of O2 can make it up; RPBE's is often many powers of ten above the others', and can give false etching), and the face keeps its structure. In a cycle, residues stay on top and block the face, and a solid that their chemical potentials favour is only noted. The precursor was also run by itself, on the steps that all its cycles on this face share, and once more with its metal's carbides, nitrides, oxides and phosphides free to grow and one atomic layer of the film within reach. Any carbon of its own can also become graphite, with no barrier, in a third such run, and in no other. In those three its own O, and its N except on a nitride, are crowded as its other fragments are. No other solid has a surface of its own, so the model can miss the growth of an oxide that ends a real window. The cycles ended sooner only where they repeated exactly, or were very slow to integrate. Any others are marked as still changing if their deposit varied by over 5% plus 0.005 atoms a nm² in the last 30, unless they swing. A swing's mean can depend on the time steps. The metal and each calculated compound of the film's two elements can grow, with no barrier to nucleation or to mixing, though a bare metal atom reaches a compound only through its pure solid, and one atomic layer of the earlier film can react in each cycle, or in the whole of a reactant's run by itself. Many windows rest on that depth. Si or B that nothing takes up stays adsorbed, so its dose limits itself by assumption. Bare foreign adatoms that are under 1e-20 a site name no solid, unless the face also holds islands of them, or bare carbon chains.", "crowding": "A fragment's binding weakens as in DFT's layers of it, or of one with the same two or more atoms other than H, and steeply beyond the densest, which a small cell can make too sharp for a large ligand. Any other, and NH3, is raised by the layer's spreading pressure times its van der Waals footprint, and if it's volatile by at most its binding. Any attraction in DFT's layers is left out, unless single atoms gather into islands. A gas with a calculated vapour pressure counts as volatile above 1e-4 Pa, a sharp switch that can itself start or stop the growth. Only this cycle's own layers lend their curves, so another cycle on this face may crowd the same fragment differently. A molecule that may lie on top of the layer takes almost no room, so one that evaporates slowly can pile up past a layer. A metal complex's saddle is raised as its reactants are, and any other by the mean of its two sides. There are no hydrogen bonds between unlike species, so NH3 and H2O are hindered too much. In 5678 of our rev-vdW-DF2 calculations of a fragment or a saddle in a layer of another, made after this rule was chosen, the mean rise was 0.52 eV, and 0.80 eV by this rule, whose mean error was 0.50 eV (77% of the rises' mean size). 40% of those layers were of O, CO, Cl or F, and 75% on pure metals. A full layer can jam, since a step's products need their whole size in it, which can give a false lack of growth. Growth can be very sensitive to those sizes: making one residue 7% smaller cut one cycle's a hundredfold, and giving fragments that differ only in H their own sizes, in place of one, moved some onsets by over 200 K, in several functionals alike. The model also assumes that H crowds only H, that bare metal atoms crowd only each other, that a co-reactant's own O, N, halogen, Si, B, Al or Zn species crowd only each other (but for O beside a halide or oxide precursor), and that all the rest crowd each other. In DFT's layers those groups do crowd each other. The assumption stands in for a real layer's defects and for reactions on top of it, so the groups' amounts can add up to more than a real face holds. One further run has a single group. Where a layer was calculated in two cells, and its lone fragment binds more strongly in the wider one than in the narrower, that gain is left out, as is any smaller repulsion."}, "checks_against_measurements": ["This model missed our pass mark against published processes (70% of each outcome right, and temperatures within 50 K, better than guessing their median and 75% in order). So did an earlier version, whose cases guided its changes. It ran at its own doses, on flat faces, and is fitted to no case, but wasn't built blind to any. Growth counted, self-limited or not, at any temperature that the paper tried, unless one foreign solid stayed favoured. The figures are rev-vdW-DF2's. Its new cases are too few for a pass. Of 6 processes that grew the metal, it grew it in 3, but all of those are just old cases with one more dose. In 6 that grew an oxide or a nitride, it grew no metal, but nothing else either. For 7 precursors, its temperatures of decomposition were a mean 219 K from the published ones (42% of the absolute temperature; +162 K with its sign), or 120 K (23%; +40 K) if their carbon can become graphite, against 85 K for guessing their median. Many of the published ones are only upper bounds, and one is disputed. On the old cases, which are no test of the changes, it grew the metal in 19 of the 24 that did (RPBE in 4, and rev-vdW-DF2 in 2 if every adsorbate crowds every other), and wrongly in 3 of the 11 that didn't. It was off by 78 K (16%; +58 K) in 18 lowest reported temperatures of growth, against 47 K for guessing, and by 267 K (50%; +255 K) in 8 of decomposition, or 126 K (24%; +37 K) with graphite, against 86 K. Temperatures outside 50 to 650 °C count as those ends, and without graphite 9 of the 15 precursors didn't decompose below 650 °C. Most of the processes that grew the metal burn the ligands of Ru, Rh or Ir, and none confirms the model's growth from a chloride, or of a silicide or an aluminide.", "Against the tabulated enthalpies of 26 whole reactions of 12 precursors (halides, carbonyls and RuO₄), for each molecule of precursor, the mean absolute error was 1.57 eV (47% of the mean size) in rev-vdW-DF2, 1.59 (47%) in r²SCAN+rVV10, 1.94 (57%) in optB88-vdW and 1.76 (52%) in RPBE. Every one was too far uphill in every method, so the methods' spread doesn't show this error. VASP repeated three of them in all but RPBE, and was a further 0.05 to 0.36 eV uphill (2% to 13% of the error). In rev-vdW-DF2, 93 differences between them of over 0.3 eV (5.1 on average) were 15% off, and 95% had the right sign. So rev-vdW-DF2 missed our pass mark (0.5 eV and 15%). For 3 that burn two precursors' ligands, the mean absolute error was 5.53 eV (8.9% of the mean size) in rev-vdW-DF2, 4.46 (7.1%) in r²SCAN+rVV10, 5.67 (9.1%) in optB88-vdW and 4.88 (7.8%) in RPBE. So rev-vdW-DF2 missed our pass mark (the same).", "Against 15 barriers of small molecules on Ru, Rh, Ir and NiAl, derived from measurements (three are those of functionals that match molecular beams, one of them RPBE), the mean absolute error was 0.41 eV (46% of the mean size) in rev-vdW-DF2, 0.50 (55%) in r²SCAN+rVV10, 0.35 (39%) in optB88-vdW and 0.16 (18%) in RPBE. On average rev-vdW-DF2 put the 7 from the gas 0.56 eV (77%) too low, the 5 splittings on the surface 0.29 eV (31%) too low and the 3 recombinations 0.28 eV (22%) too high. In rev-vdW-DF2, 29 differences between them of over 0.2 eV (0.87 on average) were 58% off, and 86% had the right sign. So rev-vdW-DF2 missed our pass mark (0.2 eV and 25%, with differences under 50% off and 85% right in sign). RPBE met it. Trends between faces are barely tested. No measured case had a halogen, a precursor or a large ligand, or was on Mo or a silicide.", "Against 9 binding energies of H, O and small molecules on Ru, Rh and Ir, derived from measurements, the mean absolute error was 0.33 eV (29% of the mean size) in rev-vdW-DF2, 0.49 (43%) in r²SCAN+rVV10, 0.33 (29%) in optB88-vdW and 0.29 (25%) in RPBE. In rev-vdW-DF2, all of them were too strong. RPBE's error is mostly that of NH₃ and two alkanes, which it binds too weakly or not at all. In rev-vdW-DF2, 7 differences between them of over 0.2 eV (0.61 on average) were 25% off, and 100% had the right sign. So rev-vdW-DF2 missed our pass mark (0.2 eV and 25%, with differences under 50% off and 85% right in sign). Trends between faces are barely tested. No measured case had a halogen, a precursor or a large ligand, or was on Mo or a compound."], "this_network": {"fragments": 71, "steps": {"with a saddle": 93, "with no saddle on their lowest proposed path": 2, "with an estimated top": 1, "dropped, since a fragment of theirs falls apart by itself": 1}, "layers": 14}, "how_steps_are_given": "Each functional's list is the reaction energy and the barrier (electronic, in eV), and log10 of the rate constant per second at 200, 300 and 400 °C. All are for the bare face, and count from reactants that lie apart, so crowding changes them. A rate is the constant times each reactant's coverage, and a landing's is for one site at its dose's pressure. The bonds and the prefactor are rev-vdW-DF2's, and the prefactor goes with the electronic barrier at 300 °C. The lists of fastest steps rank only scissions, chosen transfers and desorption, and not additions or most other reverse steps, which may be faster.", "cycle": {"simulation": "rev-vdW-DF2's at 350 °C", "outcome": "self-limited growth, off the film's composition, with solid C favoured", "its last cycle's balance for each Ni atom, to two figures, without traces but with side reactions, which an endless supply of gas can make huge": "NiCp2(g) + 0.49 SiHCl3(g) + 1.5 H2(g) → 0.46 Ni2Si(s) + 2 CpH(g) + 1.5 HCl(g)", "route": "One closed route along that cycle's net flows, for one unit of Ni2Si. Others run beside it, so its net reaction needn't be the balance.", "net": {"reaction": "2 NiCp2(g) + SiHCl3(g) + 3 H2(g) → Ni2Si(s) + 4 CpH(g) + 3 HCl(g)", "electronic energy, and free energy at 200, 300 and 400 °C with each gas at 1 bar, in eV": {"rev-vdW-DF2": [-1.23, -1.88, -2.07, -2.24], "r²SCAN+rVV10": [-0.33, -0.97, -1.16, -1.34], "optB88-vdW": [-0.93, -1.58, -1.77, -1.94], "RPBE": [-1.32, -1.96, -2.15, -2.33]}, "agreement": "The functionals agree on the sign at 300 °C, where they differ by up to 0.99 eV, or 55% of its mean size.", "by_other_methods": {"about": "Enthalpy at 298 K, partly from measurement. The gases and the solid's free atoms are in each method, in Gaussians, with rev-vdW-DF2's vibrations. The atoms condense by their elements' measured enthalpies of sublimation (CRC Handbook, 2000), and a compound forms from its elements in rev-vdW-DF2. It has no spin–orbit coupling, whose lowering of a heavy atom would put deposition further downhill. No rate or simulation uses it. Against the tabulated enthalpies of 12 reductions of gaseous halides and oxides by H₂, the mean absolute error was 0.46 eV (20% of the mean size) in ωB97M-V, 0.55 (23%) in ωB97M(2) and 0.35 (15%) in CCSD(T). So ωB97M-V missed our pass mark (0.5 eV and 15%). On the 26 reactions by which the slabs' methods were checked, the mean absolute error was 0.72 eV (21% of the mean size) in ωB97M-V, 0.85 (25%) in ωB97M(2) and 0.32 (9.4%) in CCSD(T). On the 3 that burn ligands, the mean absolute error was 1.68 eV (2.7% of the mean size) in ωB97M-V, 1.68 (2.7%) in ωB97M(2) and 0.32 (2.1%) in CCSD(T) (on the 1 that gave a value). No scored case had Rh or Ir. The double hybrid ωB97M(2) can break down on Ni and Co complexes: it gives 4.0 eV for Ni(CO)4 → Ni + 4 CO, over twice CCSD(T)'s 1.9. No scored case had Co.", "enthalpy_at_25_°C_eV": {"CCSD(T)": 0.24, "ωB97M-V": -0.9, "ωB97M(2)": 0.93}}}, "doses": [{"dose": "NiCp2", "sum": "2 NiCp2(g) → 2 Ni(cyclo[CCHCHCHCH])* + 2 CpH(g)", "steps": [{"step": "NiCp2(g) → NiCp2*", "times": "2", "rev-vdW-DF2": [-1.22, 0.0, 3.8, 3.7, 3.7], "r²SCAN+rVV10": [-1.02, 0.0, 3.8, 3.7, 3.7], "optB88-vdW": [-1.25, 0.0, 3.8, 3.7, 3.7], "RPBE": [-0.12, 0.0, -1.4, -1.4, -1.4]}, {"step": "NiCp2* → Ni(Cp)* + (Cp)*", "times": "2", "note": "Its top is the highest of several saddles.", "rev-vdW-DF2": [-1.87, 0.63, 6.7, 7.9, 8.7], "r²SCAN+rVV10": [-1.91, 0.54, 7.7, 8.7, 9.4], "optB88-vdW": [-1.89, 0.55, 7.6, 8.6, 9.3], "RPBE": [-1.37, 0.68, 6.2, 7.4, 8.3], "bonds_at_the_saddle": "Ni–C 2.12 Å", "log10_prefactor": 13.4}, {"step": "Ni(Cp)* → Ni* + (Cp)*", "times": "2", "rev-vdW-DF2": [0.28, 0.51, 7.8, 8.8, 9.4], "r²SCAN+rVV10": [0.31, 0.62, 6.7, 7.8, 8.6], "optB88-vdW": [0.23, 0.49, 8.0, 8.9, 9.5], "RPBE": [0.17, 0.51, 7.9, 8.8, 9.4], "bonds_at_the_saddle": "Ni–C 2.39 Å", "log10_prefactor": 13.2}, {"step": "(Cp)* → cyclo[CCHCHCHCH]* + H*", "times": "2", "rev-vdW-DF2": [0.08, 1.33, -0.6, 1.6, 3.2], "r²SCAN+rVV10": [-0.07, 1.25, 0.2, 2.3, 3.7], "optB88-vdW": [0.13, 1.44, -1.8, 0.6, 2.3], "RPBE": [0.25, 1.5, -2.4, 0.1, 1.9], "bonds_at_the_saddle": "C–H 1.75 Å", "log10_prefactor": 13.3}, {"step": "(Cp)* + H* → CpH*", "times": "2", "rev-vdW-DF2": [-0.36, 0.89, 3.7, 5.2, 6.3], "r²SCAN+rVV10": [-0.34, 0.99, 2.6, 4.3, 5.6], "optB88-vdW": [-0.31, 0.96, 2.9, 4.6, 5.8], "RPBE": [-0.25, 0.92, 3.3, 4.9, 6.1], "bonds_at_the_saddle": "C–H 1.33 Å", "log10_prefactor": 13.0}, {"step": "CpH* → CpH(g)", "times": "2", "rev-vdW-DF2": [1.46, 1.46, 3.5, 6.1, 7.8], "r²SCAN+rVV10": [1.65, 1.65, 1.5, 4.4, 6.4], "optB88-vdW": [1.48, 1.48, 3.3, 5.9, 7.7], "RPBE": [0.45, 0.45, 13.0, 13.1, 13.1], "log10_prefactor": 18.9}, {"step": "Ni* + cyclo[CCHCHCHCH]* → Ni(cyclo[CCHCHCHCH])*", "times": "2", "note": "Its lowest proposed path had no saddle. Any further barrier is the height of a pose on that path over the lowest one.", "rev-vdW-DF2": [-0.24, 0.4, 9.3, 10.2, 10.8], "r²SCAN+rVV10": [-0.27, 0.51, 8.2, 9.2, 10.0], "optB88-vdW": [-0.29, 0.37, 9.7, 10.4, 11.0], "RPBE": [-0.32, 0.44, 8.9, 9.9, 10.5], "log10_prefactor": 13.7}]}, {"dose": "SiHCl3", "sum": "2 Ni* + SiHCl3(g) → Ni2Si(s) + HCl(g) + 2 Cl*", "steps": [{"step": "SiHCl3(g) → SiHCl3*", "rev-vdW-DF2": [-0.39, 0.0, 4.8, 4.8, 4.7], "r²SCAN+rVV10": [-0.41, 0.0, 4.8, 4.8, 4.8], "optB88-vdW": [-0.5, 0.0, 4.8, 4.8, 4.8], "RPBE": [0.23, 0.23, -1.2, -0.5, 0.0]}, {"step": "SiHCl3* → SiCl3* + H*", "rev-vdW-DF2": [-0.8, 0.51, 7.4, 8.2, 8.8], "r²SCAN+rVV10": [-0.97, 0.61, 6.4, 7.4, 8.1], "optB88-vdW": [-0.78, 0.55, 7.0, 7.9, 8.5], "RPBE": [-0.62, 0.66, 5.8, 6.9, 7.7], "bonds_at_the_saddle": "Si–H 1.61 Å", "log10_prefactor": 12.7}, {"step": "SiCl3* → SiCl2* + Cl*", "rev-vdW-DF2": [0.07, 0.85, 3.6, 5.1, 6.2], "r²SCAN+rVV10": [0.15, 1.01, 1.8, 3.7, 5.0], "optB88-vdW": [0.09, 0.93, 2.7, 4.4, 5.6], "RPBE": [0.03, 1.05, 1.4, 3.3, 4.7], "bonds_at_the_saddle": "Si–Cl 2.32 Å", "log10_prefactor": 12.6}, {"step": "SiCl2* → SiCl* + Cl*", "rev-vdW-DF2": [-0.21, 0.19, 10.7, 11.0, 11.2], "r²SCAN+rVV10": [-0.26, 0.22, 10.4, 10.8, 11.0], "optB88-vdW": [-0.19, 0.22, 10.3, 10.7, 11.0], "RPBE": [-0.19, 0.22, 10.3, 10.7, 11.0], "bonds_at_the_saddle": "Si–Cl 2.41 Å", "log10_prefactor": 12.7}, {"step": "SiCl* → Cl* + Si*", "rev-vdW-DF2": [-0.56, 0.34, 9.0, 9.7, 10.1], "r²SCAN+rVV10": [-0.58, 0.38, 8.5, 9.2, 9.7], "optB88-vdW": [-0.59, 0.35, 8.9, 9.5, 10.0], "RPBE": [-0.55, 0.43, 8.1, 8.9, 9.4], "bonds_at_the_saddle": "Si–Cl 3.57 Å", "log10_prefactor": 12.6}, {"step": "Cl* + H* → HCl*", "rev-vdW-DF2": [1.38, 1.63, -3.2, -0.4, 1.7], "r²SCAN+rVV10": [1.62, 1.89, -6.0, -2.6, -0.3], "optB88-vdW": [1.44, 1.69, -3.9, -0.9, 1.2], "RPBE": [1.24, 1.66, -3.6, -0.6, 1.4], "bonds_at_the_saddle": "Cl–H 1.53 Å", "log10_prefactor": 14.0}, {"step": "HCl* → HCl(g)", "rev-vdW-DF2": [0.2, 0.2, 12.0, 12.2, 12.3], "r²SCAN+rVV10": [0.2, 0.2, 12.0, 12.2, 12.3], "optB88-vdW": [0.23, 0.23, 11.7, 11.9, 12.1], "RPBE": [-0.01, 0.0, 13.0, 13.1, 13.1], "log10_prefactor": 13.9}, {"step": "Ni* → Ni(s)", "times": "2", "reaction_energy_eV": {"rev-vdW-DF2": 0.28, "r²SCAN+rVV10": 0.28, "optB88-vdW": 0.23, "RPBE": 0.4}}, {"step": "1/2 Ni(s) + Si* → 1/2 NiSi2(s)", "times": "4", "reaction_energy_eV": {"rev-vdW-DF2": -0.59, "r²SCAN+rVV10": -0.73, "optB88-vdW": -0.47, "RPBE": -0.49}}, {"step": "2/3 NiSi2(s) → 1/3 Ni2Si(s) + Si*", "times": "3", "reaction_energy_eV": {"rev-vdW-DF2": 0.22, "r²SCAN+rVV10": 0.38, "optB88-vdW": 0.13, "RPBE": 0.14}}]}, {"dose": "H2", "sum": "2 Ni(cyclo[CCHCHCHCH])* + 3 H2(g) + 2 Cl* → 2 Ni* + 2 CpH(g) + 2 HCl(g)", "steps": [{"step": "Ni(cyclo[CCHCHCHCH])* → Ni* + cyclo[CCHCHCHCH]*", "times": "2", "note": "Its lowest proposed path had no saddle. Any further barrier is the height of a pose on that path over the lowest one.", "rev-vdW-DF2": [0.24, 0.64, 6.8, 8.0, 8.9], "r²SCAN+rVV10": [0.27, 0.77, 5.4, 6.9, 7.9], "optB88-vdW": [0.29, 0.66, 6.6, 7.9, 8.8], "RPBE": [0.32, 0.76, 5.5, 7.0, 8.0], "log10_prefactor": 13.6}, {"step": "H2(g) → H2*", "times": "3", "rev-vdW-DF2": [-0.05, 0.0, 5.8, 5.7, 5.7], "r²SCAN+rVV10": [-0.04, 0.0, 5.8, 5.7, 5.7], "optB88-vdW": [-0.06, 0.0, 5.8, 5.7, 5.7], "RPBE": [0.02, 0.02, 5.8, 5.7, 5.7]}, {"step": "H2* → 2 H*", "times": "3", "rev-vdW-DF2": [-0.52, 0.8, 1.8, 3.0, 3.9], "r²SCAN+rVV10": [-0.79, 0.79, 1.9, 3.2, 4.0], "optB88-vdW": [-0.54, 0.83, 1.5, 2.8, 3.7], "RPBE": [-0.45, 0.91, 0.6, 2.1, 3.1], "bonds_at_the_saddle": "H–H 1.08 Å", "log10_prefactor": 10.1}, {"step": "cyclo[CCHCHCHCH]* + H* → (Cp)*", "times": "2", "rev-vdW-DF2": [-0.08, 1.25, 0.3, 2.6, 4.2], "r²SCAN+rVV10": [0.07, 1.33, -0.5, 1.9, 3.6], "optB88-vdW": [-0.13, 1.31, -0.4, 2.0, 3.7], "RPBE": [-0.25, 1.25, 0.3, 2.5, 4.2], "bonds_at_the_saddle": "C–H 1.75 Å", "log10_prefactor": 13.6}, {"step": "(Cp)* + H* → CpH*", "times": "2", "values": "as above"}, {"step": "CpH* → CpH(g)", "times": "2", "values": "as above"}, {"step": "Cl* + H* → HCl*", "times": "2", "values": "as above"}, {"step": "HCl* → HCl(g)", "times": "2", "values": "as above"}]}]}, "competing_reactions": {"fastest_steps_of_each_reactant_and_ligand": {"NiCp2*": [{"step": "NiCp2* → NiCp2(g)", "rev-vdW-DF2": [1.22, 1.22, 6.4, 8.5, 10.0], "r²SCAN+rVV10": [1.02, 1.02, 8.5, 10.2, 11.4], "optB88-vdW": [1.25, 1.25, 6.1, 8.3, 9.8], "RPBE": [0.12, 0.12, 13.0, 13.1, 13.1], "log10_prefactor": 19.2}, {"step": "NiCp2* → Ni(Cp)* + (Cp)*", "values": "as above"}, {"step": "NiCp2* + H* → Ni(Cp)* + CpH*", "note": "Its top isn't a converged saddle, but is held where a learned potential's was.", "rev-vdW-DF2": [-2.23, 0.64, 6.7, 7.9, 8.7], "r²SCAN+rVV10": [-2.25, 0.55, 7.5, 8.6, 9.3], "optB88-vdW": [-2.19, 0.62, 6.8, 8.0, 8.8], "RPBE": [-1.62, 0.61, 7.0, 8.1, 8.9], "log10_prefactor": 13.5}], "SiHCl3*": [{"step": "SiHCl3* → SiHCl3(g)", "rev-vdW-DF2": [0.39, 0.39, 12.4, 12.9, 13.1], "r²SCAN+rVV10": [0.41, 0.41, 12.2, 12.7, 13.1], "optB88-vdW": [0.5, 0.5, 11.2, 11.9, 12.4], "RPBE": [-0.23, 0.0, 13.0, 13.1, 13.1], "log10_prefactor": 16.3}, {"step": "SiHCl3* → SiCl3* + H*", "values": "as above"}, {"step": "SiHCl3* → SiHCl2* + Cl*", "rev-vdW-DF2": [-0.91, 0.49, 7.2, 8.1, 8.7], "r²SCAN+rVV10": [-1.03, 0.64, 5.6, 6.8, 7.6], "optB88-vdW": [-0.9, 0.49, 7.2, 8.1, 8.7], "RPBE": [-0.74, 0.87, 3.2, 4.7, 5.9], "bonds_at_the_saddle": "Si–Cl 2.23 Å", "log10_prefactor": 12.4}], "H2*": [{"step": "H2* → H2(g)", "rev-vdW-DF2": [0.05, 0.05, 11.3, 11.2, 11.1], "r²SCAN+rVV10": [0.04, 0.04, 11.4, 11.3, 11.2], "optB88-vdW": [0.06, 0.06, 11.1, 11.1, 11.0], "RPBE": [-0.02, 0.0, 12.0, 11.8, 11.6], "log10_prefactor": 11.6}, {"step": "H2* → 2 H*", "values": "as above"}], "(Cp)*": [{"step": "(Cp)* → cyclo[CCHCHCHCH]* + H*", "values": "as above"}, {"step": "(Cp)* → CHCHCHCHCH*", "rev-vdW-DF2": [0.44, 1.66, -4.8, -1.9, 0.2], "r²SCAN+rVV10": [0.29, 1.63, -4.4, -1.5, 0.5], "optB88-vdW": [0.39, 1.69, -5.1, -2.1, 0.0], "RPBE": [0.52, 1.88, -7.1, -3.8, -1.4], "bonds_at_the_saddle": "C–C 2.45 Å", "log10_prefactor": 12.8}]}, "the_precursor_alone": {"about": "One dose and purge of the precursor on the clean face at 400 °C, in rev-vdW-DF2's simulation.", "gases_given_off_less_taken_up_per_nm2": {"NiCp2(g)": -3.9, "CpH(g)": 3.9, "C2H2(g)": 0.038}, "left_on_each_nm2": {"cyclo[CCHCHCHCH]*": 3.9, "Si*": 0.91}, "one_of_its_routes": "NiSi2(s) + NiCp2(g) → 2 NiSi(s) + CpH(g) + cyclo[CCHCHCHCH]*", "steps": [{"step": "NiCp2(g) → NiCp2*", "values": "as above"}, {"step": "NiCp2* → Ni(Cp)* + (Cp)*", "values": "as above"}, {"step": "Ni(Cp)* → Ni* + (Cp)*", "values": "as above"}, {"step": "(Cp)* → cyclo[CCHCHCHCH]* + H*", "values": "as above"}, {"step": "(Cp)* + H* → CpH*", "values": "as above"}, {"step": "CpH* → CpH(g)", "values": "as above"}, {"step": "Ni* → Ni(s)", "values": "as above"}, {"step": "NiSi2(s) → NiSi(s) + Si*", "times": "2", "reaction_energy_eV": {"rev-vdW-DF2": 0.1, "r²SCAN+rVV10": 0.3, "optB88-vdW": -0.01, "RPBE": 0.04}}, {"step": "1/2 Ni(s) + Si* → 1/2 NiSi2(s)", "times": "2", "values": "as above"}]}, "by_thermodynamics": {"about": "Each reactant's most favourable overall reaction by itself or with the film, whatever its rate, among the calculated solids and this network's gases, by rev-vdW-DF2's free energy at 300 °C.", "NiCp2": {"reaction": "11 NiSi2(s) + NiCp2(g) → 12 NiSi(s) + 10 SiC(s) + 5 H2(g)", "electronic energy, and free energy at 200, 300 and 400 °C with each gas at 1 bar, in eV": {"rev-vdW-DF2": [-9.25, -11.6, -11.86, -12.13], "r²SCAN+rVV10": [-8.64, -10.99, -11.25, -11.52], "optB88-vdW": [-10.28, -12.62, -12.89, -13.16], "RPBE": [-5.39, -7.73, -7.99, -8.26]}, "agreement": "The functionals agree on the sign at 300 °C, where they differ by up to 4.90 eV, or 45% of its mean size."}, "SiHCl3": {"reaction": "SiHCl3(g) → 1/4 Si(s) + 3/4 SiCl4(g) + 1/2 H2(g)", "electronic energy, and free energy at 200, 300 and 400 °C with each gas at 1 bar, in eV": {"rev-vdW-DF2": [-0.01, -0.08, -0.09, -0.1], "r²SCAN+rVV10": [0.0, -0.07, -0.08, -0.09], "optB88-vdW": [0.0, -0.06, -0.07, -0.09], "RPBE": [0.08, 0.01, 0.0, -0.01]}, "agreement": "The functionals disagree on the sign at 300 °C, where they differ by up to 0.09 eV."}, "H2": "none"}, "decomposition_in_the_gas": {"method": "Single points in Gaussian bases in our DFT code, on PBE0-D3(BJ) structures, for the single steps that a search with the learned potential OrbMol-v2 found likeliest. Saddles have transition-state theory's rates, and bonds that break without one a ceiling, from rejoining at every collision. The rates are for 10 Pa of the vapour in 100 Pa of N2, and are forward ones alone, so less is lost where the products rejoin. Surfaces, chains and routes of several steps aren't counted, and can be far faster. Against 5 measured rates of silanes' and aluminium alkyls' eliminations at high pressure, the rates were off by a mean factor of 18.1 in ωB97M-V, 19.8 in PBE0-D3(BJ) and 86.0 in r²SCAN-D4. As free-energy barriers, in ωB97M-V, 8 differences between them of over 0.2 eV (0.68 on average) were 29% off, and 100% had the right sign. So ωB97M-V missed our pass mark (tenfold, with differences under 50% off and 85% right in sign). No transition metal's rate was checked, nor the slowing at low pressure. These rates aren't in the simulation.", "NiCp2": {"fastest_at_400_°C": "NiCp2 → NiCp + Cp", "doubts": ["Some of these results are doubtful; see the notes after them."], "log10 of a ceiling on the calculated channels' forward rate per second at 200, 300 and 400 °C": {"ωB97M-V": [-16.3, -10.0, -5.5], "PBE0-D3(BJ)": [-17.3, -10.8, -6.2], "r²SCAN-D4": [-20.6, -13.5, -8.5], "ωB97M(2)": [-19.8, -12.8, -7.9], "CCSD(T)": [-20.6, -13.5, -8.5]}, "notes_on_the_results": {"doubts": ["ωB97M-V's energy of NiCp2 → NiCp + Cp is 38 kJ/mol below CCSD(T)'s 390 (both electronic), so the main value is unsure."]}}, "SiHCl3": {"fastest_at_400_°C": "SiHCl3 → SiCl2 + HCl", "log10 of the calculated channels' forward rate per second at 200, 300 and 400 °C": {"ωB97M-V": [-18.0, -12.5, -8.6], "PBE0-D3(BJ)": [-16.2, -11.0, -7.4], "r²SCAN-D4": [-15.6, -10.5, -7.0], "ωB97M(2)": [-18.8, -13.1, -9.2], "CCSD(T)": [-18.4, -12.8, -8.9]}}, "H2": {"fastest_at_400_°C": "H2 → 2 H", "log10 of a ceiling on the calculated channels' forward rate per second at 200, 300 and 400 °C": {"ωB97M-V": [-39.8, -31.6, -25.8], "PBE0-D3(BJ)": [-38.0, -30.1, -24.5], "r²SCAN-D4": [-39.4, -31.3, -25.6], "ωB97M(2)": [-39.8, -31.6, -25.8], "CCSD(T)": [-40.2, -31.9, -26.1]}}}}, "simulated_growth": {"about": "Simulated every 25 °C. Growth is the metal's atoms a nm² in the last cycle, and counts from 0.15. It's unlimited, as in chemical vapour deposition, if it's over 30 or if a dose of the precursor by itself still deposits over a quarter as much after 200 to 1,900 s of it, on the shared steps, which lack any traps or routes that this cycle's add. That deposit may then still be changing, by tenfold or more. What one reactant deposits otherwise is named at about that share, and etching is a net loss of the metal. Such rates assume an endless supply of gas. Self-limited growth needn't be saturated, since the cycle may clear the residues that stop a reactant by itself. A window is where growth is self-limited, the metal's share of the deposit is within 9 at.% of the film's, the precursor doesn't go on depositing with its residues, and no foreign solid is named. One is named only if it's favoured at the end of every dose (in unlimited growth, of the precursor's), among the elements and the incomplete set of compounds, nearly all binary, that were calculated. The face also has to hold over one atom a nm² of each of its foreign elements, even if only in whole ligands, so a solid may be favoured within a window too. Of several, the one that gains most for each of its atoms is named, though another may be more stable. All four functionals put every checked deposition from a halide, a carbonyl or RuO4 too far uphill, by about half of its enthalpy's mean size, so a lack of growth, or etching, may be false even where they agree.", "doubt": "Any metal from the precursor by itself grows at this compound face's rates, though it would soon cover the face, so such growth may be false. The precursor's carbon has no sink in the model's main runs, so any that stays shuts the face, and limits the growth by assumption. A lack of deposition by the precursor alone, or a window's upper end, is therefore no sign that it's stable. In the other limit, if its carbon can also become graphite with no barrier, which may be too easy, the precursor alone first goes on depositing at 625 °C in rev-vdW-DF2. Only bare C atoms and chains become graphite, so any other fragments can jam the face, and delay that by over 100 K. Near or below the simulated amounts of Cl*, DFT's layers rebuild the face or react, so their saturation is unsure, and a real face may go on reacting.", "rev-vdW-DF2": {"outcomes": {"50 to 225 °C": "no growth of NiSi2", "250 to 275 °C": "no growth of NiSi2, with solid C favoured", "300 to 575 °C": "self-limited growth, off the film's composition, with solid C favoured", "600 to 650 °C": "self-limited growth, off the film's composition"}, "°C": [100, 150, 200, 250, 300, 350, 400], "Ni in a cycle": [0.0053, 0, 0.021, 0.042, 0.27, 1.0, 2.3], "Si in a cycle": [0, 0, 0, 0.02, 0.13, 0.51, 1.1], "Ni from the precursor alone, with no sink for its carbon": [0, 0.012, 0, 0, 0, 0, 0], "Ni from the precursor alone, if its residues can form solids, and its carbon graphite, with no barrier": [0, 0.012, 0, 0, 0, 0, 0], "still_changing_in_the_last_cycle": "200, 250 and 450 to 500 °C", "earlier_cycles_that_did_grow_where_the_last_doesn't,_if_ten_or_more": {"275 °C": 29}, "C left in broken ligands by its first dose": [10, 10, 17, 22, 20, 20, 20], "at_275_°C_where_the_cycles_give_no_growth": {"left_on_each_nm2": {"Cl*": 7.7, "Ni(cyclo[CCHCHCHCH])*": 2.5, "Ni*": 0.71}, "most_limiting_step": "Cl* + H* → HCl*, in the dose and purge of H2. Its barrier on the bare face is 1.63 eV. Made ten times faster both ways, it raises the growth a few cycles later from 0.12 to 0.19, the most of 10 tried that pile up no residue. Over the last 20 of 200 more cycles the mean growth is 0.19 with that haste, and 0.12 without."}}, "r²SCAN+rVV10": {"outcomes": {"50 to 300 °C": "no growth of NiSi2", "325 to 375 °C": "self-limited growth, off the film's composition", "400 to 425 °C": "self-limited growth, off the film's composition, with solid C favoured", "450 °C": "self-limited growth, off the film's composition", "475 °C": "self-limited growth, off the film's composition, with solid C favoured", "500 °C": "self-limited growth, off the film's composition, with solid SiC favoured", "525 to 550 °C": "self-limited growth, with solid SiC favoured", "575 to 650 °C": "self-limited growth, off the film's composition, with solid C favoured"}, "°C": [100, 150, 200, 250, 300, 350, 400], "Ni in a cycle": [0, 0.0075, 0.025, 0.023, 0.079, 0.39, 1.1], "Si in a cycle": [0, 0.0051, 0, 0, 0.027, 0.17, 0.48], "Ni from the precursor alone, with no sink for its carbon": [0.0063, 0, 0, 0, 0, 0, 0], "Ni from the precursor alone, if its residues can form solids, and its carbon graphite, with no barrier": [0.0063, 0, 0, 0, 0, 0, 0], "still_changing_in_the_last_cycle": "200 to 250 and 525 to 550 °C", "earlier_cycles_that_did_grow_where_the_last_doesn't,_if_ten_or_more": {"250 °C": 17, "275 °C": 35, "300 °C": 20}, "C left in broken ligands by its first dose": [7.2, 9.8, 16, 16, 16, 16, 15], "at_300_°C_where_the_cycles_give_no_growth": {"left_on_each_nm2": {"Ni*": 9.9, "Cl*": 7.3, "Ni(cyclo[CCHCHCHCH])*": 2.4, "H*": 0.47}, "most_limiting_step": "Cl* + H* → HCl*, in the dose and purge of H2. Its barrier on the bare face is 1.89 eV. Made ten times faster both ways, it raises the growth a few cycles later from 0.078 to 0.2, the most of 13 tried that pile up no residue. Over the last 20 of 200 more cycles the mean growth is 0.23 with that haste, and 0.073 without."}}, "optB88-vdW": {"outcomes": {"50 to 200 °C": "no growth of NiSi2", "225 to 300 °C": "no growth of NiSi2, with solid C favoured", "325 to 575 °C": "self-limited growth, off the film's composition, with solid C favoured", "600 to 650 °C": "self-limited growth, off the film's composition"}, "°C": [100, 150, 200, 250, 300, 350, 400], "Ni in a cycle": [0, 0.0079, 0.018, 0.02, 0.13, 0.66, 1.9], "Si in a cycle": [0, 0.0076, 0, 0.0052, 0.066, 0.33, 0.92], "Ni from the precursor alone, with no sink for its carbon": [0, 0, 0, 0, 0, 0, 0], "Ni from the precursor alone, if its residues can form solids, and its carbon graphite, with no barrier": [0, 0, 0, 0, 0, 0, 0], "still_changing_in_the_last_cycle": "150, 250 and 425 to 475 °C", "earlier_cycles_that_did_grow_where_the_last_doesn't,_if_ten_or_more": {"275 °C": 26, "300 °C": 17}, "C left in broken ligands by its first dose": [10, 10, 11, 18, 20, 20, 20], "at_300_°C_where_the_cycles_give_no_growth": {"left_on_each_nm2": {"Cl*": 7.6, "Ni(cyclo[CCHCHCHCH])*": 2.5, "Ni*": 0.59, "CHCHC*": 0.055}, "most_limiting_step": "Cl* + H* → HCl*, in the dose and purge of H2. Its barrier on the bare face is 1.69 eV. Made ten times faster both ways, it raises the growth a few cycles later from 0.13 to 0.27, the most of 13 tried that pile up no residue. Over the last 20 of 200 more cycles the mean growth is 0.27 with that haste, and 0.13 without."}}, "RPBE": {"outcomes": {"50 to 650 °C": "no growth of NiSi2"}, "°C": [100, 150, 200, 250, 300, 350, 400], "Ni in a cycle": [0, 0, 0, 0, 0, 0, 0], "Si in a cycle": [0, 0, 0, 0, 0, 0, 0], "Ni from the precursor alone, with no sink for its carbon": [0, 0, 0, 0, 0, 0, 0], "Ni from the precursor alone, if its residues can form solids, and its carbon graphite, with no barrier": [0, 0, 0, 0, 0, 0, 0], "where_the_film_loses_almost_only_Si,_which_can't_last": "650 °C", "C left in broken ligands by its first dose": [0, 0, 0, 0, 0, 0, 0], "at_400_°C_where_the_cycles_give_no_growth": {"left_on_each_nm2": {"Si*": 1.5}, "most_limiting_step": "NiCp2* → Ni(Cp)* + (Cp)*, in the dose and purge of NiCp2. Its barrier on the bare face is 0.68 eV. Made ten times faster both ways, it raises the growth a few cycles later from 1.7e-05 to 0.00017, the most of 18 tried that pile up no residue. Over the last 20 of 200 more cycles the mean growth is 0.00017 with that haste, and 1.7e-05 without."}}, "rev-vdW-DF2, if every adsorbate crowds every other": {"50 to 225 °C": "no growth of NiSi2", "250 to 525 °C": "no growth of NiSi2, with solid C favoured", "550 to 600 °C": "no growth of NiSi2", "625 °C": "self-limited growth, off the film's composition", "650 °C": "self-limited growth, off the film's composition; the precursor by itself deposits more if its residues can form Ni3C (which is unstable to its elements at 300 °C, and so stands for an impure film)"}, "rev-vdW-DF2, if a metal atom can join or leave the film with one halogen, as at a kink": {"50 to 225 °C": "no growth of NiSi2", "250 to 275 °C": "no growth of NiSi2, with solid C favoured", "300 to 575 °C": "self-limited growth, off the film's composition, with solid C favoured", "600 to 650 °C": "self-limited growth, off the film's composition"}}, "one_simulated_cycle": {"about": "Cycle 100 of rev-vdW-DF2's simulation at 350 °C, on each nm². Only the largest amounts are given.", "doses": [{"dose": "NiCp2", "gases_given_off_less_taken_up": {"NiCp2(g)": -1.0, "CpH(g)": 1.0, "HCl(g)": 0.069}, "left_after_its_purge": {"Cl*": 6.6, "Ni(cyclo[CCHCHCHCH])*": 2.5, "Ni*": 2.0, "CHCHC*": 0.13, "cyclo[CCHCHCHCH]*": 0.098}, "change_in_solids": {"Ni2Si(s)": -0.027}}, {"dose": "SiHCl3", "gases_given_off_less_taken_up": {"SiHCl3(g)": -0.52, "HCl(g)": 0.38, "CpH(g)": 0.055, "H2(g)": 0.013}, "left_after_its_purge": {"Cl*": 7.8, "Ni(cyclo[CCHCHCHCH])*": 2.5, "Ni*": 1.0, "CHCHC*": 0.13}, "change_in_solids": {"Ni2Si(s)": 0.62}}, {"dose": "H2", "gases_given_off_less_taken_up": {"H2(g)": -1.6, "HCl(g)": 1.1, "CpH(g)": 1.0}, "left_after_its_purge": {"Cl*": 6.7, "Ni*": 2.0, "Ni(cyclo[CCHCHCHCH])*": 1.4, "CHCHC*": 0.13, "cyclo[CCHCHCHCH]*": 0.092}, "change_in_solids": {"Ni2Si(s)": -0.11}}]}, "simulated_window_up_to_400_°C": {"rev-vdW-DF2": "none", "r²SCAN+rVV10": "none", "optB88-vdW": "none", "RPBE": "none", "agreement": "No functional has one.", "rev-vdW-DF2, if every adsorbate crowds every other": "none", "rev-vdW-DF2, if a metal atom can join or leave the film with one halogen, as at a kink": "none", "self-limited growth, without the window's other conditions": {"rev-vdW-DF2": "300 to 400 °C", "r²SCAN+rVV10": "325 to 400 °C", "optB88-vdW": "325 to 400 °C", "RPBE": "none"}}}